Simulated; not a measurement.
{"formula": "TaS3", "space_group": "P2_1/m", "property": "band gap under pressure", "method": {"name": "r²SCAN+rVV10, from cells of slightly less and more volume with the shape and atoms relaxed, at 0 K", "program": "dft", "known_error": "In our tests of r²SCAN on nine mostly stiff crystals without moments, the gap's dE/d ln V was on average 1.0 eV from the measured one and its dE/dP 7 meV per GPa, though a soft crystal's error per GPa can be many times that."}, "notes": ["Its molecules, chains or layers are only weakly bound to one another, so the modulus, and any slope per GPa, is rough.", "The slopes leave out spin–orbit coupling, which can change them.", "The remaining notes are on the crystal's structure and ground state.", "A crystal with this formula and space group has been made, but this one began from another, predicted structure, and needn't have the same arrangement of atoms."], "caution": "Some of these results are doubtful; see the notes after them.", "values": {"gap_slope_with_pressure_meV_per_GPa": -24.0, "gap_slope_with_log_volume_eV": 0.99, "least_direct_gap_slope_with_log_volume_eV": 1.01, "hydrostatic_bulk_modulus_GPa": 41.3}, "structure": {"cell": {"a": 9.404, "b": 3.386, "c": 9.869, "beta": 107.43}, "sites": [["Ta", "2e", 0.0529, 0.25, 0.3294], ["Ta", "2e", 0.37, 0.25, 0.8078], ["S", "2e", 0.1157, 0.25, 0.6028], ["S", "2e", 0.4307, 0.25, 0.0896], ["S", "2e", 0.5901, 0.25, 0.3679], ["S", "2e", 0.7387, 0.25, 0.6007], ["S", "2e", 0.7983, 0.25, 0.1297], ["S", "2e", 0.9188, 0.25, 0.8396]], "relaxed_in": "r²SCAN+rVV10", "starting_structure": "a guess, made by putting other elements into another crystal's structure, and relaxing or resizing it with learned potentials"}, "ground_state": {"method": "r²SCAN+rVV10", "program": "dft", "energy_above_hull_meV_per_atom": 8, "band_gap_eV": 0.14, "band_gap_with_spin_orbit_eV": 0.15, "magnetic_order": "none"}, "notes_on_the_results": {"notes": ["With 1% less and more volume (steps of 0.01 in ln V), and the shape and atoms relaxed, the pressure changes by +0.44 and −0.39 GPa, which is a bulk modulus of 41.3 GPa. Each 1% of volume changes a by 0.50%, b by 0.13% and c by 0.58%, and the angles too.", "The r²SCAN+rVV10 gap changes by −10 meV when squeezed and by +10 meV when stretched, so dE/d ln V is 0.99 eV and dE/dP is −24.0 meV per GPa.", "The least direct gap changes by −10 meV when squeezed and by +10 meV when stretched, so its dE/d ln V is 1.01 eV and its dE/dP is −24.4 meV per GPa.", "A slope of under 1 eV in the volume is within the method's error, so even its sign is unsure.", "The remaining notes are on the crystal's structure and ground state.", "The crystal lies 8 meV per atom above another structure of this formula, a measured one (COD 4514335) in space group P2_1/m too but with its atoms arranged differently.", "In r²SCAN+rVV10, a gap as narrow as this crystal's is often half the real one, or less."]}, "run_times": {"this_property": ["r²SCAN+rVV10 relaxation in a fixed cell, 9 runs (16 atoms, 140 k-points): from 9 s (1 step) to 38 s (8 steps) on 16 vCPUs (AMD EPYC), summing to 3.5 min.", "r²SCAN+rVV10 single point with band energies, 3 runs (16 atoms, 84 k-points, bands at 152 k-points): 13 to 19 s each on 16 vCPUs (AMD EPYC), summing to 47 s.", "Together these used 69 vCPU-minutes."]}}